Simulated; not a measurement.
{"formula": "Na2CuMnBr6", "space_group": "P1", "property": "magnetic ground state among collinear orders", "method": {"name": "r²SCAN+U+rVV10 (U = 1.7 eV on Mn)", "program": "dft", "known_error": "On oxides and halides with a U in our tests, it told rightly whether a magnet has a net moment or is an antiferromagnet in 158 of 184, missed measured ordered moments by 0.3 μB on average, and gave an order to 10 of 11 that really have none. Its competing phases and elements may have used any of our builds. Put on one zero, their energies agreed within 0.13 meV per atom in nine of ten, but about one magnetic run in fifty ended in another state."}, "notes": ["The moments are spins alone, and a site's is that within a sphere whose radius is about 0.4 of its atom's shortest bond.", "A label such as Cu1 counts that element's sites, in the structure's order.", "r²SCAN binds monovalent Cu in halides too weakly against divalent Cu and the metal, by 0.3 to 0.5 eV for each Cu atom in our tests against measurement. So it makes the real CuCl, CuBr and CuI unstable, and halides with less Cu too stable."], "caution": "Some of these results are doubtful; see the notes after them.", "structure": {"cell": {"a": 6.696, "b": 7.428, "c": 11.911, "alpha": 98.73, "beta": 90.25, "gamma": 109.34}, "sites": [["Na", "1a", 0, 0, 0], ["Na", "1a", 0.0303, 0.5503, 0.1675], ["Na", "1a", 0.3109, 0.5963, 0.7672], ["Na", "1a", 0.5803, 0.1651, 0.5143], ["Cu", "1a", 0.0342, 0.0726, 0.3296], ["Cu", "1a", 0.5524, 0.0995, 0.8208], ["Mn", "1a", 0.047, 0.1194, 0.6625], ["Mn", "1a", 0.5172, 0.0183, 0.1656], ["Br", "1a", 0.2578, 0.7691, 0.9985], ["Br", "1a", 0.2712, 0.257, 0.199], ["Br", "1a", 0.2743, 0.8785, 0.3332], ["Br", "1a", 0.2959, 0.368, 0.5462], ["Br", "1a", 0.2983, 0.2683, 0.8679], ["Br", "1a", 0.3052, 0.9075, 0.6573], ["Br", "1a", 0.727, 0.2325, 0.0145], ["Br", "1a", 0.7451, 0.7917, 0.1632], ["Br", "1a", 0.7507, 0.8699, 0.7864], ["Br", "1a", 0.8153, 0.2854, 0.3248], ["Br", "1a", 0.8287, 0.9065, 0.4768], ["Br", "1a", 0.8376, 0.3614, 0.7212]], "relaxed_in": "r²SCAN+U+rVV10 (U = 1.7 eV on Mn)", "starting_structure": "a calculated one from the Alexandria database"}, "values": {"magnetic_order": "ferrimagnetic", "kind_of_order_is_decided_in_this_method": false, "net_moment_μB_per_formula_unit": 4.0, "magnetisation_T": 0.17, "site_moments_μB": {"Cu1": -0.51, "Cu2": -0.5, "Mn1": 4.51, "Mn2": 4.52, "Br7": -0.05, "Br2": -0.07, "Br5": -0.07, "Br10": -0.07, "Br11": -0.07, "Br9": -0.07, "Br3": -0.07, "Br6": -0.08}}, "ground_state": {"method": "r²SCAN+U+rVV10", "program": "dft", "energy_above_hull_meV_per_atom": 50}, "notes_on_the_results": {"notes": ["By their coarse meshes of k-points, the list's energies can be several meV off.", "The runs in the list of orders had another structure, spin state or filling of the orbitals than the ground state, so their energies don't measure the coupling of its spins.", "The crystal's relaxation began in space group R3 with 10 atoms in the primitive cell, and didn't keep that symmetry.", "The magnetic order is undecided, since an order that lay near or below parallel spins in rougher runs has no final run on this structure. The values are for the lowest that has one. Spins are opposed in all of the Cu1–Mn2 pairs at 3.84 Å and in all at 3.89 Å.", "This is the lowest state found from 20 collinear starts. The list's distances and energies, per magnetic atom, are from rougher runs with fewer k-points, on one structure from earlier in the search, far from the final one. With the two compared states relaxed and with the full k-points, the best other state whose large spins aren't parallel (spins opposed in 2/3 of the pairs at 6.79 Å and half at 8.04 Å) lies 3.1 meV per magnetic atom higher. The list leaves out further states, from +2.1 up. The atoms that count as magnetic here are half of the Cu and all of the Mn.", "Parallel spins gain 367 meV per magnetic atom on leaving the crystal's symmetry, under which the electrons share a degenerate level's orbitals equally. That comes from filling some of those orbitals rather than others, together with the distortion, and mostly from the filling if the atoms hardly move.", "Another order, which lay 14.8 meV per magnetic atom below parallel spins in the rougher runs, has no final run on this state's structure. So their lead may be smaller.", "The crystal has moments on Cu, which has no U, and in our tests on such compounds the gap in r²SCAN+U+rVV10 was typically a third of HSE06's."]}}